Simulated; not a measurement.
{"formula": "RhSbO4", "space_group": "I4_1md", "property": "electronic permittivity and Born charges", "method": {"name": "HSE06 perturbation theory, with the ions held, on the structure from r²SCAN", "program": "dft", "known_error": "In our tests of HSE06 on 19 crystals without moments, the electronic permittivity was typically 2% from the measured one, and at worst 35% too low."}, "notes": ["The indices and the reflectance, at normal incidence, hold well below the gap and above the vibrations, and the polarisability is by Clausius and Mossotti's relation. A single permittivity is a mean over directions, and the single index and the reflectance follow from the mean electronic permittivity. The principal indices are listed lowest first, and the birefringence is their spread.", "Tensors have x along a and y in the plane of a and b, and a Born tensor is that of the atom at its site's listed position, with a row for each direction of the field. An element's sites are numbered in the structure's order.", "The structure's stability wasn't tested in HSE06.", "The values leave out spin–orbit coupling."], "caution": "Some of these results are doubtful; see the notes after them.", "structure": {"cell": {"a": 6.553, "c": 6.245}, "sites": [["Rh", "4a", 0, 0, 0], ["Sb", "4a", 0, 0, 0.4926], ["O", "8b", 0, 0.192, 0.7406], ["O", "8b", 0, 0.1924, 0.2511]], "relaxed_in": "r²SCAN", "starting_structure": "a calculated one from the Materials Project"}, "values": {"electronic_permittivity": 5.4, "refractive_index": 2.32, "principal_refractive_indices": [2.248, 2.248, 2.468], "birefringence": 0.22, "reflectance_below_the_gap": 0.159, "electronic_polarisability_Å3_per_formula_unit": 9.52, "electronic_permittivity_tensor": [[5.05, 0, 0], [0, 5.05, 0], [0, 0, 6.09]], "born_charges_e": [{"site": "Rh", "mean": 2.44, "tensor": [[3.2, 0, 0], [0, 1.53, 0], [0, 0, 2.59]]}, {"site": "Sb", "mean": 5.22, "tensor": [[6.0, 0, 0], [0, 4.23, 0], [0, 0, 5.45]]}, {"site": "O1", "mean": -2.1, "tensor": [[-1.05, 0, 0], [0, -2.84, 0.19], [0, 0.38, -2.4]]}, {"site": "O2", "mean": -1.73, "tensor": [[-0.9, 0, 0], [0, -2.68, -0.12], [0, -0.32, -1.62]]}]}, "ground_state": {"method": "r²SCAN", "program": "dft", "energy_above_hull_meV_per_atom": 0, "magnetic_order": "none"}, "notes_on_the_results": {"notes": ["Where the gap without exact exchange is narrow or closed, as it is here, HSE06's electronic permittivity can be far off.", "The remaining notes are on the crystal's structure and ground state.", "An estimate puts this formula's other structure higher. It rests on a stored DFT result in the DFT code's r²SCAN+D4, shifted by a fit to the scale of the DFT code's r²SCAN. Only the shift depends on a structure that a learned potential relaxed.", "In our tests on compounds of Rh, Ir, Pd, Pt or Au with oxygen or a halogen, so narrow a gap in r²SCAN was typically 45 to 65% narrower than HSE06's, which may itself be too wide."]}, "run_times": {"this_property": ["HSE06 single point (12 atoms, 4×4×4 k-mesh): 16 s on 16 vCPUs (AMD EPYC).", "HSE06 DFPT permittivity and Born charges with their ground state (12 atoms, 4×4×4 k-mesh, further k-points of its own for the field's response): 42 s on 16 vCPUs (AMD EPYC).", "Together these used 15 vCPU-minutes."]}}